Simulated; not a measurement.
{"formula": "Ba3Sr2Al5Sn", "space_group": "P-6m2", "property": "orbital make-up of the electronic states", "method": {"name": "r²SCAN, with Löwdin's projections of the states", "program": "our DFT code", "known_error": "In our tests on 61 crystals, our DFT code and VASP agreed within 0.05 eV on a centre and 1 point on a share nine times in ten, but another choice of orbitals often changes a share by 10 to 60% of itself, and typically moves a centre by 0.1 eV, or by 0.3 for an early metal's d and 0.7 for a metal's p."}, "notes": ["Our DFT code projects the states on free atoms' orbitals, made orthogonal by Löwdin's method, and our own script averages over energy, so counts and shares are approximate.", "A shell's centre is the mean energy of the middle 80% of its filled states, over all its element's atoms, and its marks are the means around their 10% and 90% points. Its count includes its share of the bonds, so a formally empty shell has one too.", "Energies are from the Fermi level, and states are counted down to −17 eV. A shell may have gaps between its marks, so its centre is a mean and needn't be a level. Weight in a distant band can pull a mark far out, and the centre too.", "Densities of states are of both spins, and are converged to about 5%, except beside narrow peaks and in dips. Those at the Fermi level are averaged over about 0.1 eV, so beside a steep edge they take in its tail.", "The rest of the states lies in shells that aren't named, such as most elements' outer s, or in no orbital, as between the atoms. Most metals' empty p shells aren't projected on, so their neighbours' counts and shares take in part of that weight.", "The empty d shells of Ba and Sr are projected on for the shares, and not for the counts.", "The d shells of Ba and Sr are wide enough to take in part of the neighbours' states, so their weight at the Fermi level can be too high.", "These states are calculated without spin–orbit coupling, which would split Ba 5p and Sn 5p."], "values": {"filled_shells": {"Ba 5p": {"electrons_per_atom": 6.0, "centre_eV": -14.18, "lower_mark_eV": -14.5, "upper_mark_eV": -13.7}, "Al 3p": {"electrons_per_atom": 2.6, "centre_eV": -2.27, "lower_mark_eV": -6.1, "upper_mark_eV": -0.4}, "Sn 5s": {"electrons_per_atom": 1.7, "centre_eV": -6.38, "lower_mark_eV": -6.6, "upper_mark_eV": -6.0}, "Sn 5p": {"electrons_per_atom": 4.2, "centre_eV": -0.99, "lower_mark_eV": -1.8, "upper_mark_eV": -0.4}}, "states_at_the_fermi_level_per_eV_per_atom": 0.32, "mean_states_per_eV_per_atom_in_ranges_from_the_fermi_level": {"−1.5 to 0 eV": 0.73, "−0.3 to 0 eV": 0.46, "0 to 0.3 eV": 0.29, "0 to 1.5 eV": 0.53}, "shares_at_the_fermi_level_percent": {"Al 3p": 45, "Sr 4d": 21, "Ba 5d": 17, "Sn 5p": 8, "the rest": 9}, "states_at_the_fermi_level_per_eV_per_atom_of_its_element": {"Ba 5d": 0.2, "Sr 4d": 0.36, "Al 3p": 0.31, "Sn 5s": 0.004, "Sn 5p": 0.27}}, "structure": {"cell": {"a": 5.971, "c": 11.099}, "sites": [["Ba", "1a", 0, 0, 0], ["Ba", "2h", "1/3", "2/3", 0.199], ["Sr", "2i", "2/3", "1/3", 0.3305], ["Al", "2g", 0, 0, 0.3205], ["Al", "3k", 0.1764, 0.8236, 0.5], ["Sn", "1e", "2/3", "1/3", 0]], "relaxed_in": "r²SCAN", "starting_structure": "a calculated one from the Open Quantum Materials Database"}, "ground_state": {"method": "r²SCAN", "program": "our DFT code", "energy_above_hull_meV_per_atom": 16, "magnetic_order": "none"}, "notes_on_the_results": {"notes": ["Within 1.5 eV of the Fermi level the density of states, per eV and atom and averaged over about 0.1 eV, is highest (1.39) at −1.25 eV. It stays above half of that from −1.48 to −1.02 eV. Within 1.5 eV of the Fermi level it is lowest (0.22) at +0.35 eV."]}, "run_times": {"this_property": ["Our DFT code, r²SCAN single point with density of states, 2 runs (11 atoms, 196 k-points, 1,014-point k-mesh for the density of states): 20 to 35 s each on 16 vCPUs (AMD EPYC).", "Of these, the runs added for the analysis of the shells (methods run: r²SCAN) used 9.3 vCPU-minutes.", "Of these, the runs added for the analysis of the Fermi level (methods run: r²SCAN) used 5.3 vCPU-minutes.", "A calculation may also rest on runs that weren't added for it."]}}